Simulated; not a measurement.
{"formula": "Ti3B4", "space_group": "Immm", "property": "optical response and colour of a metal", "method": {"name": "r²SCAN", "program": "dft", "known_error": "In our tests on 21 metals, its reflectance near 633 nm missed the measured one by 4 percentage points in the median, but by 19 to 28 in copper, TiN and AuAl₂, and in an earlier test by 38 in VN."}, "notes": ["The spectrum is that of independent particles, without local fields or spin–orbit coupling. The free electrons' damping isn't calculated, but taken as 0.1 eV. The transitions between bands are smeared by 0.1 eV, and their lifetimes, which would smooth peaks and dips, are left out.", "A reflectance is a flat surface's at normal incidence, and the colour is that of its mirror reflection in daylight. They and ε are means over polarisations. The film is free-standing and has that mean ε, and the sunlight is AM1.5G. The sphere is far smaller than the wavelength, and a value for a range is a mean over photon energy. The dip is the lowest clear local minimum from 390 to 750 nm, and its place is only rough.", "The lowest plasmon is taken as the first energy at which ε₁ rises through zero with an ε₂ under 2, or under 5 if that zero is sharp. The strongest peak of energy loss can lie far higher."], "values": {"unscreened_plasma_energy_of_free_electrons_eV": 4.09, "least_unscreened_plasma_energy_over_polarisations_eV": 3.28, "polarisation_of_plasmon_and_onset": "along a", "lowest_plasmon_eV": 7.86, "interband_onset_eV": null, "reflectance_percent": {"450 nm": 51, "550 nm": 47, "633 nm": 48, "650 nm": 47}, "permittivity_at_633_nm": {"ε1": 7.4, "ε2": 19}, "dip_in_reflectance": {"wavelength_nm": 540, "reflectance_percent": 46}, "interband_ε2": {"0.5 eV": 33, "0.75 eV": 28, "1 eV": 29, "1.25 eV": 20, "1.5 eV": 17, "2 eV": 18, "3 eV": 16, "5 eV": 8.4}, "colour_CIELAB": {"L*": 74, "a*": 2, "b*": -3, "C*": 3}, "sunlight_absorbed_by_an_opaque_piece_percent": 48, "daylight_through_a_10_nm_film_percent": 25, "width_of_hyperbolic_range_eV": 0.0, "absorption_of_a_small_sphere_in_water_um2_per_um3": {"400 to 700 nm": 12, "700 to 1350 nm": 6.3}, "mean_interband_ε2_from_800_to_2500_nm": 25}, "structure": {"cell": {"a": 3.032, "b": 3.258, "c": 13.72}, "sites": [["Ti", "2a", 0, 0, 0], ["Ti", "4j", 0.5, 0, 0.1852], ["B", "4i", 0, 0, 0.4356], ["B", "4j", 0.5, 0, 0.3682]], "relaxed_in": "r²SCAN", "starting_structure": "a calculated one from the Materials Project"}, "ground_state": {"method": "r²SCAN", "program": "dft", "energy_above_hull_meV_per_atom": 0, "magnetic_order": "none"}, "notes_on_the_results": {"notes": ["The free electrons' plasma energy is 4.09 eV (5.2 along a, 3.5 along b and 3.3 along c). The plasmon is given for light polarised along a, where the crystal conducts best. That polarisation's ε₁ first rises through zero at 1.27 eV, but with an ε₂ of 17 that is too damped to count as a plasmon. The lowest zero that is sharp, or has little loss, is the plasmon at 7.86 eV. By axis, the lowest plasmons are: 7.86 eV (a zero at 1.27 eV is too damped) along a, none under 8 eV (a zero at 0.79 eV is too damped) along b and none under 8 eV (a zero at 0.52 eV is too damped) along c.", "For light polarised along a, the ε₂ of the transitions between bands is already over 1 at 0.3 eV, the lowest energy that is looked at, so no onset is given. A clear window, in which it stays under 1 just above the plasmon, is looked for only where the plasmon lies under 5 eV.", "At 633 nm, depending on the polarisation, it reflects 52% along a, 45% along b and 46% along c, a contrast of 6 points by the unrounded values.", "The absorption of a small sphere of it in water has no strong, clear peak between 0.5 and 5 eV, but rises to 55 μm² per μm³ by 5 eV. The sphere's plasmon needs ε₁ near −3.5 and a small ε₂.", "From 3.74 eV to 5.30 eV, ε₁ is negative for one polarisation and positive for another, and that is the widest of several such stretches. But to count as hyperbolic it has to be larger in size than ε₂ in both, and no such range is 0.05 eV wide. Within that stretch it comes nearest at 4.93 eV, where ε is −1.1 + 6.9i along a, −0.88 + 11i along b and 1.3 + 8.0i along c."]}, "run_times": {"this_property": ["r²SCAN single point with independent-particle optics (7 atoms, 1,125 k-points, 39 empty bands): 2.5 min on 4 vCPUs (AMD EPYC)."]}}